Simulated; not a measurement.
{"material": "amorphous Ge₂₃In₉Sb₅Se₆₃", "family": "selector and phase-change alloys", "design": {"base": "Se", "second": "Sb", "second_percent": 5, "third": "Ge", "third_percent": 23, "fourth": "In", "fourth_percent": 9}, "nominal_atomic_percent": {"Ge": 23.0, "In": 9.0, "Sb": 5.0, "Se": 63.0}, "method": "One cell of this glass, which learned potentials quenched from the melt and DFT then relaxed. One cell's values scatter about the glass's. The melts were cooled under a load, which was chosen to bring six trial glasses near their measured densities. So fast a quench leaves more disorder than a real glass has, and the composition may really crystallise or unmix. VASP then calculated the cells in r²SCAN+rVV10 at one k-point, without spin. A cell counts as relaxed if no force is over 0.15 eV/Å. A learned potential proposes how the ions follow a strain or a field, and directions in which it slides are pinned. That can leave one cell's modulus a fifth too high. The moduli are Voigt's averages, an upper bound. Neighbours are counted within 0.4 Å of the sum of their covalent radii but not across four-membered rings, and their means are over the atoms. The mean bond length averages each kind of bond's median. The formation energy is from the elements' crystals and molecules, whose runs had their own cutoff and k-meshes, with no correction. The electrons' responses are plain r²SCAN's. The spectrum is of independent electrons on a finer mesh, with the empty bands raised by HSE06's shift. Tauc's line is fitted where α is 100,000 to 400,000 per cm. The index is at 1550 nm, from that spectrum alone. The index leaves out the defects' absorption, below the Tauc gap or under 0.25 eV in r²SCAN. A nearly gapless cell's index can be a fifth from the others'.", "check_against_measurements": {"summary": "Against measurements on chalcogenide films and glasses, this method's mean error, and its root-mean-square error in a change, were: density 3% low and 4% (32 cases, and 1 with no value); Young's modulus 14% low and 20% (32 cases); index 7% high and 11% (18 cases); dielectric constant κ 4% high and 24% (8 cases, and 2 with no value); Tauc gap 22% low and 29% (27 cases). Over amorphous materials of all sorts, they were 1% high and 2% for 50 bond lengths, and 1% high and 13% for 53 coordination numbers. Between like materials the Tauc gap did no better than predicting no change. There were too few cases to judge dielectric constant κ. No formation energy or thermal conductivity was compared.", "properties": {"density": {"bar": "met", "least_change_taken_as_resolved": "10%"}, "Young's modulus": {"bar": "missed, with an error in a change of 20%, against a bar of 13% and 44% for predicting no change", "least_change_taken_as_resolved": "22%"}, "refractive index": {"bar": "missed, with an error in a change of 11%, against a bar of 3.5% and 22% for predicting no change", "least_change_taken_as_resolved": "13%"}, "mean bond length": {"bar": "missed, with an error in a change of 2.7% among films, against a bar of 2% and 22% for predicting no change", "least_change_taken_as_resolved": "4%"}, "mean coordination number": {"bar": "missed, with an error in a change of 13% (15% among films), against a bar of 10% and 69% for predicting no change", "least_change_taken_as_resolved": "17%"}}, "failed": {"Tauc gap, between like materials": "an error in a change of 29%, against a bar of 9% and 24% for predicting no change"}}, "atoms_in_the_cell": {"Ge": 23, "In": 9, "Sb": 5, "Se": 63}, "density_g_per_cm3": 4.651, "youngs_modulus_gpa": 20.93, "mean_coordination": 2.8, "mean_bond_length_angstrom": 2.494, "formation_energy_ev_per_atom": -0.282, "static_dielectric_constant": 15.134, "refractive_index": 2.694, "tauc_gap_ev": 1.561, "bulk_modulus_gpa": 15.81, "shear_modulus_gpa": 8.18, "electronic_dielectric_constant": 7.029, "hse06_gap_between_levels_at_gamma_ev": 1.623, "failures": [], "structure_from_the_learned_potential": {"cubic_cell_side_angstrom": 14.325, "positions_angstrom": {"Ge": [[1.057, 1.601, 8.65], [6.163, 10.77, 1.143], [8.903, 11.419, 2.99], [13.918, 4.523, 7.206], [5.162, 8.427, 7.352], [8.273, 3.492, 9.504], [14.04, 6.067, 4.527], [12.346, 11.368, 13.963], [2.965, 8.494, 1.367], [3.422, 13.432, 7.139], [13.053, 7.564, 9.053], [12.1, 7.853, 13.17], [11.853, 12.825, 10.37], [1.807, 4.64, 1.811], [5.914, 11.181, 8.812], [10.376, 13.651, 13.367], [6.303, 5.204, 6.669], [11.869, 13.283, 5.016], [10.553, 12.162, 7.445], [10.414, 5.165, 13.91], [7.909, 1.181, 0.658], [1.357, 1.115, 1.695], [6.068, 2.23, 12.15]], "In": [[2.662, 12.045, 0.089], [14.216, 0.502, 12.988], [6.924, 8.38, 4.25], [3.236, 2.525, 10.699], [12.795, 9.656, 5.796], [1.32, 8.672, 11.902], [9.141, 8.04, 1.44], [10.02, 1.426, 3.183], [8.668, 5.349, 3.619]], "Sb": [[3.501, 13.224, 3.838], [10.767, 5.176, 10.419], [4.912, 9.328, 11.488], [3.473, 5.972, 13.16], [6.773, 2.013, 5.266]], "Se": [[8.19, 1.823, 11.161], [1.346, 7.562, 14.255], [10.071, 2.123, 0.682], [9.57, 13.001, 9.381], [8.183, 6.522, 6.063], [0.126, 8.904, 7.795], [12.759, 13.046, 7.221], [10.718, 7.35, 8.995], [0.025, 12.161, 12.984], [13.673, 1.928, 0.756], [8.015, 13.723, 13.406], [10.658, 11.443, 12.231], [9.163, 3.163, 4.972], [5.382, 4.17, 4.714], [13.141, 8.947, 11.194], [2.509, 0.374, 14.054], [10.423, 3.306, 8.609], [4.663, 0.516, 11.382], [3.252, 6.42, 2.631], [2.803, 10.826, 11.908], [10.61, 9.84, 7.221], [13.951, 8.29, 3.884], [12.865, 5.697, 13.449], [5.05, 4.284, 11.385], [7.222, 9.625, 7.569], [6.552, 11.29, 11.09], [4.474, 8.149, 5.162], [0.997, 13.624, 3.163], [8.379, 10.425, 0.426], [2.701, 2.706, 2.88], [5.003, 6.281, 8.324], [7.635, 0.258, 2.831], [1.454, 5.315, 5.976], [13.863, 5.344, 9.482], [5.12, 8.772, 0.215], [0.602, 2.227, 10.99], [5.699, 13.337, 7.88], [2.128, 10.553, 2.183], [12.172, 5.417, 5.874], [3.83, 9.869, 8.8], [6.939, 6.667, 2.165], [6.117, 2.606, 0.176], [11.453, 13.028, 1.066], [2.857, 11.6, 5.764], [1.739, 13.647, 8.833], [13.555, 2.143, 7.278], [9.485, 9.12, 3.892], [2.839, 3.027, 8.2], [1.907, 4.035, 13.797], [9.497, 13.14, 5.522], [8.141, 5.636, 10.405], [2.592, 6.702, 10.82], [3.565, 0.9, 5.613], [13.88, 4.871, 2.463], [5.23, 12.68, 0.249], [10.725, 5.956, 2.075], [6.512, 3.093, 7.88], [12.598, 9.287, 0.711], [6.333, 10.97, 3.498], [12.377, 0.999, 4.027], [12.584, 11.423, 3.824], [11.641, 0.645, 11.83], [9.757, 7.601, 13.026]]}}, "structure_relaxed_by_dft": {"cubic_cell_side_angstrom": 14.356, "positions_angstrom": {"Ge": [[1.185, 1.582, 8.558], [6.405, 10.849, 0.94], [9.242, 11.369, 3.256], [14.006, 4.581, 7.282], [4.999, 8.342, 7.301], [8.296, 3.503, 9.497], [14.117, 6.2, 4.629], [12.397, 11.513, 13.913], [3.498, 8.716, 1.824], [3.557, 13.407, 6.911], [13.173, 7.557, 9.197], [12.115, 7.925, 13.206], [12.14, 13.113, 10.397], [1.75, 4.478, 1.962], [5.839, 11.071, 8.749], [10.441, 13.876, 13.303], [6.234, 5.112, 6.674], [11.718, 13.188, 4.786], [10.694, 12.175, 7.472], [10.471, 5.225, 14.045], [7.837, 1.106, 0.664], [1.124, 1.02, 1.83], [6.058, 2.277, 12.165]], "In": [[2.841, 12.121, 14.226], [14.326, 0.558, 13.021], [6.649, 8.437, 4.105], [3.254, 2.686, 10.752], [12.843, 9.783, 5.994], [1.408, 8.719, 12.25], [9.098, 8.101, 1.495], [9.871, 1.441, 3.213], [8.52, 5.353, 3.645]], "Sb": [[3.24, 12.898, 3.444], [10.838, 5.131, 10.482], [5.009, 9.295, 11.549], [3.441, 6.058, 13.711], [6.632, 1.828, 5.366]], "Se": [[8.202, 1.849, 11.182], [1.629, 7.83, 0.339], [9.989, 2.103, 0.684], [9.942, 13.418, 9.277], [8.049, 6.498, 6.061], [0.188, 8.874, 7.897], [13.0, 12.632, 6.76], [10.833, 7.317, 9.103], [0.066, 12.242, 12.933], [13.618, 1.975, 0.736], [8.072, 13.751, 13.365], [10.8, 11.68, 12.099], [9.106, 3.182, 4.979], [5.347, 4.025, 4.712], [13.267, 8.975, 11.297], [2.479, 0.416, 14.26], [10.466, 3.287, 8.635], [4.614, 0.581, 11.413], [3.42, 5.976, 2.521], [2.885, 10.882, 11.825], [10.608, 9.857, 7.396], [13.954, 8.466, 4.009], [12.916, 5.806, 13.604], [5.1, 4.357, 11.524], [7.098, 9.461, 7.501], [6.592, 11.293, 10.986], [4.294, 7.882, 5.128], [0.712, 13.628, 3.349], [8.768, 10.606, 0.615], [2.379, 2.526, 3.125], [4.927, 6.202, 8.334], [7.526, 0.195, 2.86], [1.509, 5.397, 6.06], [13.997, 5.333, 9.603], [5.466, 8.91, 14.175], [0.637, 2.161, 10.919], [5.75, 13.245, 7.853], [2.049, 10.855, 2.007], [12.256, 5.536, 5.994], [3.728, 9.887, 8.666], [6.873, 6.687, 2.041], [6.086, 2.568, 0.178], [11.528, 13.223, 0.946], [2.915, 11.515, 5.62], [1.829, 13.647, 8.608], [13.687, 2.188, 7.22], [9.254, 9.008, 4.103], [2.872, 3.138, 8.22], [1.772, 4.099, 13.946], [9.459, 13.157, 5.65], [8.208, 5.665, 10.375], [2.694, 6.761, 11.207], [3.807, 0.84, 5.458], [13.875, 4.957, 2.611], [5.412, 12.79, 0.11], [10.66, 6.055, 2.181], [6.483, 3.043, 7.951], [12.608, 9.431, 0.659], [5.927, 10.859, 3.233], [12.27, 0.922, 3.987], [11.895, 11.217, 3.509], [11.763, 0.857, 11.831], [9.773, 7.584, 13.056]]}}, "run_times": ["melt and quench on a learned NEP in LAMMPS, and an anneal on PET-MAD-S 1.6, 6 runs (100 atoms): 748 to 1,102 s each on 4 vCPUs (AMD EPYC, Intel Xeon).", "r²SCAN+rVV10 relaxation in VASP, 6 runs (100 atoms): 547 to 1,148 s each on 16 vCPUs (AMD EPYC, Intel Xeon).", "r²SCAN response to a field in VASP, 4 runs (100 atoms): 928 to 2,407 s each on 16 vCPUs (AMD EPYC, Intel Xeon).", "r²SCAN+rVV10 force constants in VASP, 4 runs (100 atoms): 477 to 868 s each on 16 vCPUs (AMD EPYC).", "r²SCAN+rVV10 elastic constants in VASP, 6 runs (100 atoms): 812 to 1,132 s each on 16 vCPUs (AMD EPYC, Intel Xeon).", "HSE06 levels in VASP, 4 runs (100 atoms): 239 to 327 s each on 16 vCPUs (AMD EPYC, Intel Xeon).", "r²SCAN optical spectrum in VASP, 4 runs (100 atoms): 612 to 1,001 s each on 16 vCPUs (AMD EPYC, Intel Xeon)."]}